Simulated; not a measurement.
{"formula": "Ca2Ir3AuGa4", "space_group": "P-4m2", "property": "relaxed structure and formation energy", "method": {"name": "r²SCAN", "program": "our DFT code", "known_error": "On alloys and other crystals with few anions or none in our tests, it missed measured formation enthalpies by 0.05 eV per atom and volumes by 1.5% on average. Its competing phases and elements may have used any of our builds. Put on one zero, their energies agreed within 0.13 meV per atom in nine of ten, but about one magnetic run in fifty ended in another state."}, "notes": ["A learned potential took the relaxation's first steps, and DFT finished it. No distortion of lower symmetry was looked for, except any that an order of spins or orbitals brings, so the crystal may be unstable against one.", "The values with spin–orbit coupling rest on a further run, with no atom moved. All the others leave it out. In our tests on six compounds, our DFT code and VASP differed by 0.01 eV per atom on average in the coupling's effect on the formation energy.", "The hull is built from a list of measured and predicted phases of these elements, in the same method. Most of those were relaxed by a learned potential and then loosely by DFT, which in a few left the potential's cell as it was.", "In our tests the cohesive energies of 22 transition metals missed by 0.4 eV per atom on average, and a compound carries its elements' errors in proportion.", "The states at the Fermi level are averaged over about 0.1 eV.", "A label such as Ir1 counts that element's sites, in the structure's order.", "The formation energy is relative to fcc Ca, fcc Ir, fcc Au and α-Ga.", "Our list of phases has no other structure of this formula, so none was compared."], "structure": {"cell": {"a": 4.151, "c": 10.687}, "sites": [["Ca", "2g", 0, 0.5, 0.2571], ["Ir", "1a", 0, 0, 0], ["Ir", "2g", 0, 0.5, 0.6326], ["Au", "1b", 0.5, 0.5, 0], ["Ga", "1c", 0.5, 0.5, 0.5], ["Ga", "1d", 0, 0, 0.5], ["Ga", "2g", 0, 0.5, 0.8619]], "relaxed_in": "r²SCAN", "before_relaxation": {"source": "a calculated one from the Alexandria database", "space_group": "P-4m2", "cell": {"a": 4.209, "c": 10.72}, "sites": [["Ca", "2g", 0, 0.5, 0.2553], ["Ir", "1a", 0, 0, 0], ["Ir", "2g", 0, 0.5, 0.6321], ["Au", "1b", 0.5, 0.5, 0], ["Ga", "1c", 0.5, 0.5, 0.5], ["Ga", "1d", 0, 0, 0.5], ["Ga", "2g", 0, 0.5, 0.862]]}}, "values": {"formation_energy_eV_per_atom": -0.636, "energy_above_hull_meV_per_atom": 29, "cohesive_energy_eV_per_atom": 4.67, "band_gap_eV": 0.0, "states_at_fermi_level_per_eV_per_atom": 0.37, "unenhanced_sommerfeld_coefficient_mJ_per_K2_per_mol_of_atoms": 0.88, "density_g_per_cm3": 10.21, "volume_Å3_per_atom": 18.41, "magnetic_order": "none", "formation_energy_with_spin_orbit_eV_per_atom": -0.625, "band_gap_with_spin_orbit_eV": 0.0, "states_at_fermi_level_with_spin_orbit_per_eV_per_atom": 0.38, "dimensions_of_bonding": 3, "is_polar": false, "nearest_neighbours_Å": {"Ir–Ga": 2.45, "Au–Ga": 2.55, "Ca–Ir": 3.16}, "neighbours": {"Ca": "6 Ir (4 at 3.16 and 2 at 3.44 Å), 8 Ga (4 at 3.20 and 4 at 3.32 Å) and 2 Au at 3.44 Å", "Ir1": "4 Ga at 2.55 Å, 4 Au at 2.94 Å and 4 Ca at 3.44 Å [distorted cuboctahedron]", "Ir2": "5 Ga (1 at 2.45 and 4 at 2.51 Å) and 4 Ca at 3.16 Å", "Au": "4 Ga at 2.55 Å, 4 Ir at 2.94 Å and 4 Ca at 3.44 Å [distorted cuboctahedron]", "Ga1 and Ga2": "4 Ir at 2.51 Å, 4 Ga at 2.94 Å and 4 Ca at 3.32 Å [distorted cuboctahedron]", "Ga3": "3 Ir (1 at 2.45 and 2 at 2.55 Å), 2 Au at 2.55 Å and 4 Ca at 3.20 Å"}, "lowest_mixture_of_other_formulas": [{"formula": "CaIr2Ga2", "space_group": "P4/nmm", "share_of_atoms": 0.587, "formation_energy_eV_per_atom": -0.661, "structure_is_from": "OQMD"}, {"formula": "Ir3Ga5", "space_group": "P-4n2", "share_of_atoms": 0.174, "formation_energy_eV_per_atom": -0.517, "structure_is_from": "the Materials Project"}, {"formula": "CaAuGa", "space_group": "Imm2", "share_of_atoms": 0.17, "formation_energy_eV_per_atom": -0.776, "structure_is_by_analogy": true}, {"formula": "Ca3Au5", "space_group": "P-62m", "share_of_atoms": 0.07, "formation_energy_eV_per_atom": -0.8, "structure_is_from": "Alexandria"}], "energy_above_that_mixture_meV_per_atom": 29}, "notes_on_the_results": {"notes": ["The CaAuGa in the mixture lies 7 meV per atom below a measured form, which is in space group Pnma (COD 1510615).", "No lower state came from starting with parallel spins."]}, "run_times": {"relaxation_and_ground_state": ["The learned potential PET-MAD, first guess at the structure, which DFT may not use (10 atoms): 12 s on 4 vCPUs (AMD EPYC).", "Our DFT code, r²SCAN single point, 5 runs (10 atoms): from 16 s (64 k-points, spin-polarised) to 32 s (486 k-points) on 4 vCPUs (AMD EPYC), summing to 2.1 min.", "Our DFT code, r²SCAN relaxation (10 atoms, 196 k-points, 6 steps): 39 s on 4 vCPUs (AMD EPYC).", "Our DFT code, r²SCAN relaxation (10 atoms, 486 k-points, 5 steps): 14 s on 16 vCPUs (AMD EPYC).", "Our DFT code, r²SCAN single point with band energies (10 atoms, 256 k-points, bands at 126 k-points): 16 s on 16 vCPUs (AMD EPYC).", "Our DFT code, r²SCAN single point with density of states (10 atoms, 147 k-points, 1,176-point k-mesh for the density of states): 41 s on 4 vCPUs (AMD EPYC).", "Our DFT code, r²SCAN+SOC single point with density of states (10 atoms, 147 k-points, 1,176-point k-mesh for the density of states): 45 s on 16 vCPUs (AMD EPYC).", "Together these used 34 vCPU-minutes."]}}